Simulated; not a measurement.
{"material": "Al₃Sc(111) on B-ended ZrB₂(0001) (aluminium diboride structure)", "family": "metal films on borides", "design": {"metal": "Al3Sc(111)", "substrate": "ZrB2(0001):B"}, "interface": "Al₃Sc(111) on B-ended ZrB₂(0001) (aluminium diboride structure)", "metal_structure": "L1₂", "model": "A clean film on a clean face, at 0 K. It is strained to a common cell with at least six of its atoms to a layer, and never to a smaller one or a multiple of that, even where the two lattices match, so it usually meets the face at many different sites. The work of adhesion is the work to part them, or twice the metal's surface energy if that is less. The contact angle follows from it by the Young–Dupré equation.", "method": "r²SCAN+rVV10 with PAW at 450 eV, in the DFT code. The learned potential PET-MAD searched for the face's reconstruction and the film's placing, and DFT relaxed the lowest that it found, with the ceramic's lower half held and the film's outer layers rigid. There is no dipole correction. Each material's crystal and surface energy, and an insulator's band edges, were calculated once beforehand, and aren't among this design's timed runs.", "check_against_measurements": {"summary": "The work of adhesion was compared with published wetting, mostly read at second hand (Samsonov 1973, Passerone 2006 and 2007, and others). Nearly all is of liquid drops, whose works were divided by 0.78, the median ratio of the liquids' measured tensions to the calculated surface energies. On 18 pairs, changes were 1.21 J/m² off, against 1.36 for predicting none. All 18 were calculated to wet fully, though 13 were measured at over 90°, perhaps on oxidised faces. Each value is then twice the metal's surface energy, whatever the substrate. With one disputed pair, Cu on TiB₂, the method is no better than predicting no change. The height is unchecked. Those pairs are all on TiB₂, ZrB₂ and HfB₂, so the other borides are unchecked, as are films of Sb, Bi and compounds.", "properties": {"work of adhesion": {"bar": "missed, with an error in a change of 1.21 J/m² where at most 0.45 was allowed, and 55% of signs right where 80% were needed", "least_change_taken_as_resolved": "1.3 J/m²"}}}, "warnings": ["The film is perfectly ordered, and none of its elements is let gather at a face. Its contact angle is only formal."], "work_of_adhesion_J_per_m2": 3.0, "work_to_part_J_per_m2": 3.92, "work_to_part_before_sides_relax_J_per_m2": 4.33, "work_to_part_by_PET_MAD_J_per_m2": 3.15, "given_back_as_sides_relax_J_per_m2": {"film": 0.18, "ceramic": 0.24}, "contact_angle_degrees": 0, "metal_surface_energy_J_per_m2": 1.5, "ceramic_surface_energy_mean_of_both_faces_J_per_m2": 4.35, "first_layer_above_highest_ceramic_atom_angstrom": 1.89, "first_layer_to_nearest_ceramic_atom": {"Al–B": {"least_angstrom": 2.19, "mean_angstrom": 2.26, "film_atoms": 12, "film_atoms_near_the_least": 12, "near_means_within_angstrom": 0.35}, "Al–Zr": {"least_angstrom": 3.42, "mean_angstrom": 3.94, "film_atoms": 12, "film_atoms_near_the_least": 2, "near_means_within_angstrom": 0.35}, "Sc–B": {"least_angstrom": 2.32, "mean_angstrom": 2.36, "film_atoms": 4, "film_atoms_near_the_least": 4, "near_means_within_angstrom": 0.35}, "Sc–Zr": {"least_angstrom": 3.69, "mean_angstrom": 3.91, "film_atoms": 4, "film_atoms_near_the_least": 2, "near_means_within_angstrom": 0.35}}, "in_the_top_angstrom_of_a_cell_of_the_bare_face": "2 B", "area_angstrom2": 112.7, "film_principal_strains": [-0.0113, -0.0113], "angle_as_laid_between_film_shortest_in_plane_bond_and_face_shortest_repeat_degrees": 13.9, "k_mesh": [3, 3, 1], "crystals": ["Al₃Sc is indexed in Pm-3m, with a = 4.079 Å, as DFT relaxed it. It started from the Materials Project's entry mp-2121, which PET-MAD relaxed first."], "structure_relaxed_by_PET_MAD": {"cell_angstrom": [[-11.074, 2.74, 0.0], [-7.91, -8.22, 0.0], [0.0, 0.0, 28.877]], "elements": ["B", "B", "B", "B", "B", "B", "B", "B", "B", "B", "B", "B", "B", "B", "B", "B", "B", "B", "B", "B", "B", "B", "B", "B", "B", "B", "Zr", "Zr", "Zr", "Zr", "Zr", "Zr", "Zr", "Zr", "Zr", "Zr", "Zr", "Zr", "Zr", "B", "B", "B", "B", "B", "B", "B", "B", "B", "B", "B", "B", "B", "B", "B", "B", "B", "B", "B", "B", "B", "B", "B", "B", "B", "B", "Zr", "Zr", "Zr", "Zr", "Zr", "Zr", "Zr", "Zr", "Zr", "Zr", "Zr", "Zr", "Zr", "B", "B", "B", "B", "B", "B", "B", "B", "B", "B", "B", "B", "B", "B", "B", "B", "B", "B", "B", "B", "B", "B", "B", "B", "B", "B", "Zr", "Zr", "Zr", "Zr", "Zr", "Zr", "Zr", "Zr", "Zr", "Zr", "Zr", "Zr", "Zr", "Al", "Al", "Al", "Al", "Al", "Al", "Al", "Al", "Al", "Al", "Al", "Al", "Sc", "Sc", "Sc", "Sc", "Al", "Al", "Al", "Al", "Al", "Al", "Al", "Al", "Al", "Al", "Al", "Al", "Sc", "Sc", "Sc", "Sc", "Al", "Al", "Al", "Al", "Al", "Al", "Al", "Al", "Al", "Al", "Al", "Al", "Sc", "Sc", "Sc", "Sc", "Al", "Al", "Al", "Al", "Al", "Al", "Al", "Al", "Al", "Al", "Al", "Al", "Sc", "Sc", "Sc", "Sc"], "positions_angstrom": [[-7.914, 0.868, 14.366], [-14.276, -4.578, 14.356], [-12.673, -1.761, 14.34], [-4.774, 0.867, 14.244], [-11.077, -4.57, 14.159], [-9.534, -1.836, 14.221], [-9.466, -7.264, 14.196], [-7.912, -4.578, 14.289], [-6.341, -1.915, 14.306], [-17.344, -4.546, 14.294], [-4.714, -4.572, 14.378], [-3.145, -1.802, 14.324], [-11.034, 0.993, 14.289], [-14.228, -6.444, 14.331], [-12.607, -3.654, 14.398], [-11.079, -0.856, 14.335], [-11.083, -6.383, 14.414], [-9.543, -3.664, 14.314], [-7.955, -0.986, 14.288], [-7.885, -6.376, 14.285], [-6.326, -3.693, 14.18], [-4.775, -0.946, 14.312], [-15.8, -3.652, 14.148], [-14.218, -0.869, 14.214], [-1.561, -0.822, 14.297], [-9.449, 1.845, 14.265], [-15.804, -5.489, 12.5], [-14.216, -2.739, 12.517], [-12.65, 0.027, 12.523], [-12.667, -5.486, 12.519], [-11.086, -2.731, 12.503], [-9.492, 0.003, 12.501], [-9.494, -5.471, 12.499], [-7.924, -2.757, 12.506], [-6.332, -0.02, 12.527], [-6.312, -5.483, 12.496], [-4.735, -2.747, 12.517], [-3.17, 0.015, 12.528], [-11.054, 2.76, 12.502], [-7.906, 0.908, 10.734], [-14.235, -4.567, 10.739], [-12.655, -1.816, 10.736], [-4.75, 0.91, 10.735], [-11.078, -4.565, 10.725], [-9.494, -1.825, 10.728], [-9.49, -7.305, 10.729], [-7.906, -4.567, 10.731], [-6.327, -1.83, 10.737], [-17.392, -4.566, 10.73], [-4.737, -4.567, 10.742], [-3.161, -1.822, 10.739], [-11.072, 0.921, 10.731], [-14.234, -6.402, 10.735], [-12.653, -3.656, 10.74], [-11.074, -0.908, 10.734], [-11.076, -6.392, 10.746], [-9.499, -3.652, 10.734], [-7.909, -0.919, 10.734], [-7.909, -6.393, 10.728], [-6.326, -3.654, 10.728], [-4.746, -0.913, 10.74], [-15.811, -3.654, 10.724], [-14.23, -0.908, 10.731], [-1.58, -0.906, 10.737], [-9.488, 1.826, 10.727], [-15.82, -5.48, 8.962], [-14.238, -2.74, 8.962], [-12.656, -0.0, 8.962], [-12.656, -5.48, 8.962], [-11.074, -2.74, 8.962], [-9.492, 0.0, 8.962], [-9.492, -5.48, 8.962], [-7.91, -2.74, 8.962], [-6.328, -0.0, 8.962], [-6.328, -5.48, 8.962], [-4.746, -2.74, 8.962], [-3.164, -0.0, 8.962], [0.0, 0.0, 8.962], [-7.91, 0.914, 7.189], [-14.237, -4.566, 7.189], [-12.655, -1.826, 7.189], [-4.746, 0.914, 7.189], [-11.074, -4.566, 7.189], [-9.492, -1.826, 7.189], [-9.492, -7.306, 7.189], [-7.91, -4.566, 7.189], [-6.328, -1.826, 7.189], [-17.401, -4.566, 7.189], [-4.746, -4.566, 7.189], [-3.164, -1.826, 7.189], [-11.074, 0.914, 7.189], [-14.238, -6.394, 7.189], [-12.656, -3.654, 7.189], [-11.074, -0.914, 7.189], [-11.074, -6.394, 7.189], [-9.493, -3.654, 7.189], [-7.911, -0.914, 7.189], [-7.911, -6.394, 7.189], [-6.329, -3.654, 7.189], [-4.747, -0.914, 7.189], [-15.82, -3.654, 7.189], [-14.238, -0.914, 7.189], [-1.583, -0.914, 7.189], [-9.493, 1.826, 7.189], [-15.82, -5.48, 5.5], [-14.238, -2.74, 5.5], [-12.656, -0.0, 5.5], [-12.656, -5.48, 5.5], [-11.074, -2.74, 5.5], [-9.492, -0.0, 5.5], [-9.492, -5.48, 5.5], [-7.91, -2.74, 5.5], [-6.328, -0.0, 5.5], [-6.328, -5.48, 5.5], [-4.746, -2.74, 5.5], [-3.164, 0.0, 5.5], [-0.0, -0.0, 5.5], [-13.497, -4.057, 16.405], [-17.434, -8.226, 15.919], [-19.013, -2.634, 16.409], [-22.935, -6.774, 16.371], [-14.37, -1.437, 16.311], [-18.35, -5.447, 16.095], [-19.743, 0.084, 16.167], [-23.619, -4.012, 16.34], [-11.492, -2.145, 16.182], [-15.478, -6.028, 16.175], [-17.07, -0.59, 16.301], [-21.009, -4.812, 16.304], [-16.334, -3.378, 16.385], [-20.29, -7.706, 16.238], [-21.724, -2.015, 16.439], [-25.613, -5.931, 16.219], [-16.656, -5.032, 18.622], [-12.694, -0.93, 18.625], [-22.15, -3.639, 18.703], [-18.23, 0.534, 18.601], [-17.445, -2.222, 18.674], [-21.366, -6.382, 18.649], [-11.895, -3.606, 18.687], [-15.853, -7.715, 18.602], [-14.681, -2.946, 18.673], [-18.614, -7.058, 18.578], [-20.175, -1.525, 18.688], [-24.124, -5.663, 18.65], [-19.39, -4.321, 18.632], [-15.459, -0.188, 18.667], [-13.867, -5.695, 18.659], [-9.927, -1.531, 18.569], [-15.846, -1.79, 21.022], [-19.8, -5.9, 21.022], [-21.382, -0.42, 21.022], [-25.337, -4.53, 21.022], [-15.054, -4.53, 21.022], [-19.009, -8.64, 21.022], [-20.591, -3.16, 21.022], [-24.546, -7.27, 21.022], [-17.823, -3.845, 21.022], [-21.778, -7.956, 21.022], [-23.36, -2.475, 21.022], [-27.315, -6.585, 21.022], [-13.077, -2.475, 21.022], [-17.032, -6.586, 21.022], [-18.614, -1.105, 21.022], [-22.569, -5.215, 21.022], [-13.472, -4.074, 23.377], [-17.428, -8.184, 23.377], [-19.009, -2.704, 23.377], [-22.964, -6.814, 23.377], [-14.264, -1.334, 23.377], [-18.218, -5.444, 23.377], [-19.8, 0.036, 23.377], [-23.755, -4.074, 23.377], [-11.495, -2.019, 23.377], [-15.45, -6.129, 23.377], [-17.032, -0.649, 23.377], [-20.987, -4.759, 23.377], [-16.241, -3.389, 23.377], [-20.196, -7.499, 23.377], [-21.778, -2.019, 23.377], [-25.733, -6.129, 23.377]]}, "structure_relaxed_by_DFT": {"cell_angstrom": [[-11.074, 2.74, 0.0], [-7.91, -8.22, 0.0], [0.0, 0.0, 28.877]], "elements": ["B", "B", "B", "B", "B", "B", "B", "B", "B", "B", "B", "B", "B", "B", "B", "B", "B", "B", "B", "B", "B", "B", "B", "B", "B", "B", "Zr", "Zr", "Zr", "Zr", "Zr", "Zr", "Zr", "Zr", "Zr", "Zr", "Zr", "Zr", "Zr", "B", "B", "B", "B", "B", "B", "B", "B", "B", "B", "B", "B", "B", "B", "B", "B", "B", "B", "B", "B", "B", "B", "B", "B", "B", "B", "Zr", "Zr", "Zr", "Zr", "Zr", "Zr", "Zr", "Zr", "Zr", "Zr", "Zr", "Zr", "Zr", "B", "B", "B", "B", "B", "B", "B", "B", "B", "B", "B", "B", "B", "B", "B", "B", "B", "B", "B", "B", "B", "B", "B", "B", "B", "B", "Zr", "Zr", "Zr", "Zr", "Zr", "Zr", "Zr", "Zr", "Zr", "Zr", "Zr", "Zr", "Zr", "Al", "Al", "Al", "Al", "Al", "Al", "Al", "Al", "Al", "Al", "Al", "Al", "Sc", "Sc", "Sc", "Sc", "Al", "Al", "Al", "Al", "Al", "Al", "Al", "Al", "Al", "Al", "Al", "Al", "Sc", "Sc", "Sc", "Sc", "Al", "Al", "Al", "Al", "Al", "Al", "Al", "Al", "Al", "Al", "Al", "Al", "Sc", "Sc", "Sc", "Sc", "Al", "Al", "Al", "Al", "Al", "Al", "Al", "Al", "Al", "Al", "Al", "Al", "Sc", "Sc", "Sc", "Sc"], "positions_angstrom": [[-7.922, 0.868, 14.331], [-14.276, -4.583, 14.349], [-12.661, -1.765, 14.326], [-4.779, 0.865, 14.26], [-11.08, -4.569, 14.17], [-9.519, -1.84, 14.205], [-9.468, -7.272, 14.181], [-7.906, -4.583, 14.242], [-6.348, -1.921, 14.286], [-17.356, -4.554, 14.264], [-4.705, -4.576, 14.353], [-3.15, -1.778, 14.306], [-11.029, 0.991, 14.275], [-14.239, -6.448, 14.313], [-12.607, -3.652, 14.392], [-11.067, -0.864, 14.324], [-11.09, -6.388, 14.383], [-9.523, -3.666, 14.29], [-7.96, -0.99, 14.279], [-7.886, -6.38, 14.246], [-6.326, -3.693, 14.182], [-4.77, -0.954, 14.297], [-15.792, -3.66, 14.155], [-14.208, -0.86, 14.254], [-1.555, -0.812, 14.271], [-9.461, 1.84, 14.218], [-15.809, -5.491, 12.491], [-14.21, -2.742, 12.517], [-12.648, 0.023, 12.541], [-12.67, -5.485, 12.516], [-11.084, -2.736, 12.5], [-9.491, -0.0, 12.488], [-9.504, -5.473, 12.494], [-7.922, -2.758, 12.492], [-6.334, -0.022, 12.541], [-6.307, -5.484, 12.495], [-4.729, -2.753, 12.52], [-3.174, 0.018, 12.521], [-11.054, 2.755, 12.488], [-7.907, 0.906, 10.734], [-14.236, -4.567, 10.737], [-12.656, -1.816, 10.74], [-4.754, 0.908, 10.739], [-11.08, -4.566, 10.729], [-9.492, -1.826, 10.724], [-9.494, -7.307, 10.726], [-7.907, -4.57, 10.73], [-6.324, -1.835, 10.738], [-17.392, -4.569, 10.728], [-4.734, -4.566, 10.741], [-3.163, -1.824, 10.741], [-11.073, 0.919, 10.732], [-14.234, -6.406, 10.74], [-12.654, -3.654, 10.74], [-11.075, -0.908, 10.735], [-11.08, -6.394, 10.743], [-9.498, -3.651, 10.731], [-7.91, -0.92, 10.732], [-7.908, -6.391, 10.731], [-6.323, -3.654, 10.725], [-4.746, -0.915, 10.741], [-15.809, -3.655, 10.726], [-14.227, -0.908, 10.739], [-1.585, -0.906, 10.737], [-9.49, 1.824, 10.723], [-15.82, -5.48, 8.962], [-14.238, -2.74, 8.962], [-12.656, 0.0, 8.962], [-12.656, -5.48, 8.962], [-11.074, -2.74, 8.962], [-9.492, 0.0, 8.962], [-9.492, -5.48, 8.962], [-7.91, -2.74, 8.962], [-6.328, 0.0, 8.962], [-6.328, -5.48, 8.962], [-4.746, -2.74, 8.962], [-3.164, 0.0, 8.962], [0.0, 0.0, 8.962], [-7.91, 0.914, 7.189], [-14.237, -4.566, 7.189], [-12.655, -1.826, 7.189], [-4.746, 0.914, 7.189], [-11.074, -4.566, 7.189], [-9.492, -1.826, 7.189], [-9.492, -7.306, 7.189], [-7.91, -4.566, 7.189], [-6.328, -1.826, 7.189], [-17.401, -4.566, 7.189], [-4.746, -4.566, 7.189], [-3.164, -1.826, 7.189], [-11.074, 0.914, 7.189], [-14.238, -6.394, 7.189], [-12.656, -3.654, 7.189], [-11.074, -0.914, 7.189], [-11.074, -6.394, 7.189], [-9.493, -3.654, 7.189], [-7.911, -0.914, 7.189], [-7.911, -6.394, 7.189], [-6.329, -3.654, 7.189], [-4.747, -0.914, 7.189], [-15.82, -3.654, 7.189], [-14.238, -0.914, 7.189], [-1.583, -0.914, 7.189], [-9.493, 1.826, 7.189], [-15.82, -5.48, 5.5], [-14.238, -2.74, 5.5], [-12.656, 0.0, 5.5], [-12.656, -5.48, 5.5], [-11.074, -2.74, 5.5], [-9.492, 0.0, 5.5], [-9.492, -5.48, 5.5], [-7.91, -2.74, 5.5], [-6.328, 0.0, 5.5], [-6.328, -5.48, 5.5], [-4.746, -2.74, 5.5], [-3.164, 0.0, 5.5], [-0.0, 0.0, 5.5], [-13.508, -4.055, 16.421], [-17.443, -8.227, 15.907], [-19.052, -2.659, 16.374], [-22.954, -6.788, 16.374], [-14.4, -1.451, 16.362], [-18.288, -5.482, 16.16], [-19.793, 0.084, 16.222], [-23.635, -4.001, 16.364], [-11.528, -2.115, 16.264], [-15.453, -6.02, 16.208], [-17.087, -0.566, 16.314], [-20.988, -4.809, 16.304], [-16.347, -3.374, 16.387], [-20.341, -7.725, 16.194], [-21.768, -2.006, 16.447], [-25.607, -5.921, 16.199], [-16.665, -5.027, 18.664], [-12.711, -0.905, 18.65], [-22.153, -3.638, 18.731], [-18.244, 0.557, 18.634], [-17.462, -2.216, 18.682], [-21.366, -6.389, 18.674], [-11.919, -3.615, 18.732], [-15.87, -7.709, 18.612], [-14.704, -2.953, 18.716], [-18.629, -7.058, 18.597], [-20.202, -1.527, 18.71], [-24.148, -5.668, 18.682], [-19.401, -4.304, 18.636], [-15.478, -0.184, 18.677], [-13.861, -5.698, 18.67], [-9.948, -1.547, 18.587], [-15.856, -1.792, 21.055], [-19.811, -5.902, 21.055], [-21.393, -0.422, 21.055], [-25.348, -4.532, 21.055], [-15.065, -4.532, 21.055], [-19.02, -8.642, 21.055], [-20.602, -3.162, 21.055], [-24.557, -7.272, 21.055], [-17.833, -3.847, 21.055], [-21.788, -7.957, 21.055], [-23.37, -2.477, 21.055], [-27.325, -6.587, 21.055], [-13.087, -2.477, 21.055], [-17.042, -6.587, 21.055], [-18.624, -1.107, 21.055], [-22.579, -5.217, 21.055], [-13.483, -4.076, 23.41], [-17.438, -8.186, 23.41], [-19.02, -2.706, 23.41], [-22.975, -6.816, 23.41], [-14.274, -1.336, 23.41], [-18.229, -5.446, 23.41], [-19.811, 0.034, 23.41], [-23.766, -4.076, 23.41], [-11.505, -2.021, 23.41], [-15.46, -6.131, 23.41], [-17.042, -0.65, 23.41], [-20.997, -4.761, 23.41], [-16.251, -3.39, 23.41], [-20.206, -7.501, 23.41], [-21.788, -2.021, 23.41], [-25.743, -6.131, 23.41]]}, "work_of_adhesion_is_capped": "The calculated work to part is larger than the metal's own work of cohesion, so the work of adhesion is the latter. The work to part is the interface's, and a margin of under about 0.1 J/m² doesn't settle which would break first.", "run_times": ["search of a film's placings with PET-MAD (181 atoms): 114 s on 16 vCPUs (AMD EPYC).", "r²SCAN+rVV10 relaxation of a slab, 5 runs (64 to 181 atoms): 56 to 365 s each on 16 vCPUs (AMD EPYC, Intel Xeon)."]}